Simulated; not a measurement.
{"formula": "MnTiSnO6", "space_group": "P4_2nm", "property": "magnetic ground state among collinear orders", "method": {"name": "r²SCAN+U (U = 1.7 eV on Mn and 1.4 eV on Ti)", "program": "dft", "known_error": "On oxides and halides with a U in our tests, it told rightly whether a magnet has a net moment or is an antiferromagnet in 158 of 184, missed measured ordered moments by 0.3 μB on average, and gave an order to 10 of 11 that really have none. Its competing phases and elements may have used one too. Put on one zero, their energies agreed within 0.13 meV per atom in nine of ten, but about one magnetic run in fifty ended in another state."}, "notes": ["The moments are spins alone, and a site's is that within a sphere whose radius is about 0.4 of its atom's shortest bond.", "The values with spin–orbit coupling rest on a further run, with no atom moved and the spins started along c. All the others leave it out.", "In our tests on oxides, the gap in r²SCAN with a U missed measured ones by 0.5 eV on average, and was about as often too wide as too narrow."], "caution": "Some of these results are doubtful; see the notes after them.", "structure": {"cell": {"a": 4.589, "c": 9.057}, "sites": [["Mn", "2a", 0, 0, 0], ["Ti", "2a", 0, 0, 0.333], ["Sn", "2a", 0, 0, 0.6662], ["O", "4c", 0.1846, 0.1846, 0.1633], ["O", "4c", 0.1959, 0.1959, 0.8431], ["O", "4c", 0.2052, 0.2052, 0.4931]], "relaxed_in": "r²SCAN+U (U = 1.7 eV on Mn and 1.4 eV on Ti)", "starting_structure": "a calculated one from the Alexandria database"}, "values": {"magnetic_order": "antiferromagnetic", "kind_of_order_is_decided_in_this_method": true, "net_moment_μB_per_formula_unit": 0.0, "site_moments_μB": {"Mn": [2.62, -2.62]}, "with_spin_orbit": {"sizes_of_spin_moments_μB": {"Mn": 2.62}}, "without_it_on_the_same_k_points": {"sizes_of_spin_moments_μB": {"Mn": 2.62}}, "list_of_orders": [{"order": "the ground state's order (spins opposed in all of the Mn–Mn pairs at 4.59 Å and half at 5.57 Å)", "energy_meV_per_magnetic_atom": -1.2}, {"order": "parallel spins", "energy_meV_per_magnetic_atom": 0}, {"order": "spins opposed in half of the Mn–Mn pairs at 4.59 Å and half at 5.57 Å", "energy_meV_per_magnetic_atom": 0.8}, {"order": "spins opposed in none of the Mn–Mn pairs at 4.59 Å and half at 5.57 Å", "energy_meV_per_magnetic_atom": 2.9}]}, "ground_state": {"method": "r²SCAN+U", "program": "dft", "energy_above_hull_meV_per_atom": 44}, "notes_on_the_results": {"notes": ["By their coarse meshes of k-points, the list's energies can be several meV off.", "Spins are opposed in all of the Mn–Mn pairs at 4.59 Å and in half at 5.57 Å. The spins form (111) layers 1.5 Å apart, two up and two down.", "This is the lowest state found from eight collinear starts. The list's distances and energies, per Mn, are from rougher runs with fewer k-points, on the structure relaxed from parallel spins. With the full k-points, and relaxed only where that promised a gain, this state lies 1.2 meV per Mn below parallel spins. Relaxing this order promised next to no gain, so its structure is the one to which the parallel start relaxed. The list leaves out further states, from +5.8 up."]}}